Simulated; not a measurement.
{"formula": "GaIrS3", "space_group": "P2_1/m", "property": "refractive index and optical absorption", "method": {"name": "r²SCAN+rVV10 by independent particles, moved to HSE06's gap, without excitons, local fields, phonons or spin–orbit coupling", "program": "dft", "known_error": "In our tests on 54 crystals with direct gaps over 1.2 eV, it missed the refractive index measured below the gap by 3% on average, while Abbe numbers were about a quarter too high, and absorption near the edge was often only half the measured."}, "notes": ["Local fields would lower the index and the absorption most for light polarised perpendicular to its layers. In our tests on four layered semiconductors, that index less the one within the layers was 0.2 to 0.6 too high, so a large birefringence may be half the real one, and a small one many times too small or of the wrong sign. If p, d or f levels of Ir form a band edge, spin–orbit coupling mixes them, which can brighten a weak or forbidden transition, though not one that parity forbids, and can shrink the spread between polarisations.", "The onsets share the error of HSE06's gap. In our tests on nine compounds of Pd, Pt or Ir without moments, none an oxide, fluoride or chloride, HSE06 missed the measured gap by 0.3 eV on average, either way.", "Coordinates of k are in the reciprocal axes of the conventional cell.", "The remaining notes are on the crystal's structure and ground state.", "The gap in r²SCAN+rVV10 is typically 20 to 30% too narrow, by our tests."], "structure": {"cell": {"a": 6.079, "b": 3.608, "c": 9.215, "beta": 97.86}, "sites": [["Ga", "2e", 0.0214, 0.25, 0.2552], ["Ir", "2e", 0.4586, 0.25, 0.8302], ["S", "2e", 0.146, 0.25, 0.6498], ["S", "2e", 0.3902, 0.25, 0.2928], ["S", "2e", 0.7091, 0.25, 0.0559]], "relaxed_in": "r²SCAN+rVV10", "starting_structure": "a calculated one from the Alexandria database"}, "values": {"refractive_index_at_long_wavelengths": 2.87, "electronic_permittivity": 8.21, "refractive_index_at_589_nm": 3.2, "refractive_index_at_589_nm_by_polarisation": {"at 30° from c": 2.96, "along b": 3.2, "at 38° from a": 3.42}, "birefringence_at_long_wavelengths": 0.322, "birefringence_at_589_nm": 0.459, "abbe_number": null, "onset_of_direct_absorption_at_1_per_μm_eV": 2.28, "onset_above_band_gap_eV": 0.35, "onset_of_direct_absorption_at_10_per_μm_eV": 2.85, "direct_absorption_at_589_nm_per_μm": 0, "efficiency_of_an_ideal_solar_cell_0.5_μm_thick_by_direct_absorption_percent": 13.6}, "ground_state": {"method": "r²SCAN+rVV10", "program": "dft", "energy_above_hull_meV_per_atom": 90, "magnetic_order": "none"}, "notes_on_the_results": {"notes": ["Every transition is moved up by 0.81 eV, which makes the least direct gap 2.22 eV, as in HSE06. The band gap in HSE06 is 1.93 eV, and without phonons nothing is absorbed between the two.", "The transition across r²SCAN+rVV10's least direct gap, at a point near k = (0.5, 0, −0.33), is weak: its Kane energy 2|p|²/m is 0.25 eV, as a mean over polarisations. The first transition at that point whose mean Kane energy is 1 eV or more lies 1.33 eV higher.", "Some polarisation reaches 1 per μm at 2.22 eV, and at 2.45 eV all of them do, a spread of 0.23 eV. The first polarisation lies nearly perpendicular to the bc plane and the last along b, 90° apart.", "Up to 9 eV, the mean ε₂, smoothed, has a peak of 11 at 5.0 eV.", "The mean index rises by 0.4054 from 656 to 486 nm, for an Abbe number of 5.4, which doesn't count, since the crystal absorbs at or near those wavelengths.", "Sunlight (AM1.5G) offers 16.3 mA/cm² above the band gap of 1.93 eV, of which a film 500 nm thick on a mirror, with no reflection at its front, absorbs 9.2 by direct transitions. With only the radiative loss of a perfect absorber with that gap, a film's efficiency would be 13.6%."]}, "run_times": {"this_property": ["HSE06 single point with band energies (10 atoms, 80 k-points, bands at 6 k-points): 27 s on 16 vCPUs (AMD EPYC).", "r²SCAN+rVV10 single point with independent-particle optics, 2 runs (10 atoms, 80 k-points): 19 s (1 k-point for the optics, 25 empty bands) and 8.9 min (49 empty bands) on 4 vCPUs (AMD EPYC).", "Together these used 44 vCPU-minutes."]}}